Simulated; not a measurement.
{"formula": "AlSe", "space_group": "C2/m", "property": "Bader charges", "method": {"name": "r²SCAN+rVV10, with Bader's analysis of the density", "program": "our DFT code", "known_error": "In our tests on over 100 crystals, our DFT code's and VASP's mean charges of an element differed by 0.01 e in the median, and by about 0.3 e at most, in perchlorates, where our DFT code's match a calculation with all the electrons."}, "notes": ["A Bader charge is not an oxidation state: in a salt it's usually smaller, and in an alloy it also counts how the atoms share the space.", "Our own script averages the atoms' charges, and gives any maximum of the density on a bond between two like atoms of a non-metal or metalloid to those atoms.", "The remaining notes are on the crystal's structure and ground state.", "The gap in r²SCAN+rVV10 is typically 20 to 30% too narrow, by our tests."], "caution": "Some of these results are doubtful; see the notes after them.", "values": {"mean_charges_e": {"Al": null, "Se": -1.51}, "mean_basin_volumes_Å3": {"Al": 10.2, "Se": 38.5}, "electrons_outside_the_atoms_per_formula_unit": null}, "structure": {"cell": {"a": 10.19, "b": 3.758, "c": 5.689, "beta": 105.99}, "sites": [["Al", "4i", 0.1154, 0, 0.4487], ["Se", "4i", 0.33, 0, 0.7854]], "relaxed_in": "r²SCAN+rVV10", "starting_structure": "a calculated one from the Alexandria database"}, "ground_state": {"method": "r²SCAN+rVV10", "program": "our DFT code", "energy_above_hull_meV_per_atom": 71, "magnetic_order": "none"}, "notes_on_the_results": {"notes": ["The density has maxima away from the nuclei, whose 0.37 electrons per formula unit belong to no atom.", "Some are so faint that a small change of the density could remove them. Al has +1.88 e with them and about +1.51 without, so its charge is not settled.", "The basins leave out 7% of the cell, where the density is under 0.001 electrons per bohr³ or belongs to no atom.", "The remaining notes are on the crystal's structure and ground state.", "The crystal's relaxation moved far from the starting structure.", "Another structure of this formula, one built by analogy with a form of GaSe, in space group R3m, lies 59 meV per atom below the crystal."]}, "run_times": {"this_property": ["Our DFT code, r²SCAN+rVV10 single point with Bader charges (4 atoms, 392 k-points): 26 s on 4 vCPUs (Intel Xeon)."]}}